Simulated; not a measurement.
{"formula": "C6H5O3N", "space_group": "P2_1", "property": "refractive index and optical absorption", "method": {"name": "r²SCAN+rVV10 by independent particles, moved to HSE06's gap, without excitons, local fields, phonons or spin–orbit coupling", "program": "dft", "known_error": "In our tests on three crystals of molecules or rare-gas atoms the refractive index was 6 to 9% too high, partly because their relaxed cells are denser than the measured ones."}, "notes": ["Local fields, which are strong in a molecule or a molecular ion, would lower the index most along its bonds, and can halve the birefringence, though they hardly changed a carbonate's.", "The onsets rest on HSE06's gap, which is too narrow in such crystals, and leave out excitons, which lower a real edge and so take back much of that error, or reverse it. In our two tests, that gap lay 0.3 and 0.4 eV above the measured edge of absorption.", "The remaining notes are on the crystal's structure and ground state.", "In a crystal of molecules, the gap in r²SCAN+rVV10 was typically 35 to 45% narrower than by G₀W₀ in our tests."], "caution": "The crystal's structure or ground state is in some doubt; see the notes after the results.", "values": {"refractive_index_at_long_wavelengths": 1.81, "electronic_permittivity": 3.26, "refractive_index_at_589_nm": 1.87, "refractive_index_at_589_nm_by_polarisation": {"at 21° from a": 1.59, "along b": 1.99, "at 14° from c": 2.0}, "birefringence_at_long_wavelengths": 0.361, "birefringence_at_589_nm": 0.406, "abbe_number": 16, "onset_of_direct_absorption_at_1_per_μm_eV": 3.82, "onset_above_band_gap_eV": 0.13, "onset_of_direct_absorption_at_10_per_μm_eV": 3.93, "direct_absorption_at_589_nm_per_μm": 0, "efficiency_of_an_ideal_solar_cell_0.5_μm_thick_by_direct_absorption_percent": 0.2}, "structure": {"cell": {"a": 3.641, "b": 6.818, "c": 11.091, "beta": 96.51}, "sites": [["C", "2a", -0.0051, 0, 0.149], ["C", "2a", 0.1834, 0.3346, 0.7902], ["C", "2a", 0.2548, 0.3454, 0.6688], ["C", "2a", 0.4157, 0.0113, 0.8063], ["C", "2a", 0.4137, 0.1827, 0.6175], ["C", "2a", 0.4925, 0.0166, 0.6865], ["H", "2a", 0.0508, 0.5947, 0.6655], ["H", "2a", 0.1921, 0.1532, 0.9405], ["H", "2a", 0.3831, 0.3892, 0.3501], ["H", "2a", 0.4705, 0.8864, 0.8652], ["H", "2a", 0.4737, 0.1877, 0.5241], ["O", "2a", 0.0454, 0.9789, 0.0407], ["O", "2a", 0.0841, 0.1463, 0.2169], ["O", "2a", 0.1675, 0.5059, 0.6041], ["N", "2a", 0.2668, 0.1687, 0.8528]], "relaxed_in": "r²SCAN+rVV10", "starting_structure": "a measured one from the Crystallography Open Database"}, "ground_state": {"method": "r²SCAN+rVV10", "program": "dft", "energy_above_hull_meV_per_atom": 210, "magnetic_order": "none"}, "notes_on_the_results": {"notes": ["Every transition is moved up by 0.83 eV, which makes the least direct gap 3.82 eV, as in HSE06. The band gap in HSE06 is 3.70 eV, and without phonons nothing is absorbed between the two.", "The transition across r²SCAN+rVV10's least direct gap, at Γ, is weak: its Kane energy 2|p|²/m is 0.58 eV, as a mean over polarisations. The first transition at that point whose mean Kane energy is 1 eV or more lies 1.93 eV higher.", "Some polarisation reaches 1 per μm at 3.82 eV, and at 3.95 eV all of them do, a spread of 0.12 eV. The first polarisation lies at 35° from a and the last at 41° from c, 90° apart.", "Up to 11 eV, the mean ε₂, smoothed by 0.1 eV, has 6 peaks, of which the lowest in energy and the most prominent are 3.9 at 4.2 eV, 6.8 at 5.9 eV, 2.8 at 7.2 eV and 2.2 at 8.5 eV.", "The remaining notes are on the crystal's structure and ground state.", "Its volume ends 5% smaller than in the measured structure from which it began. The calculation leaves out thermal and zero-point expansion.", "Another structure of this formula, in space group P-1, made of separate C₆H₅O₃N molecules whose atoms are bonded differently, lies 35 meV per atom below the crystal."]}, "run_times": {"this_property": ["HSE06 single point with band energies (30 atoms, 36 k-points, bands at 6 k-points): 22 s on 16 vCPUs (AMD EPYC).", "r²SCAN+rVV10 single point with independent-particle optics (30 atoms, 60 k-points, 30-point k-mesh for the optics, 122 bands, k·p interpolation between the k-points): 16 s on 16 vCPUs (AMD EPYC).", "r²SCAN+rVV10 single point with independent-particle optics (30 atoms, 60 k-points, 1 k-point for the optics, 42 empty bands): 16 s on 16 vCPUs (AMD EPYC).", "Together these used 14 vCPU-minutes."]}}